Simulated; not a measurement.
{"formula": "Cr5Os", "space_group": "P4/mmm", "property": "plasma frequency and Fermi velocity", "method": {"name": "r²SCAN", "program": "The DFT code and BoltzTraP2 26.3.1", "known_error": "In our tests on 28 metals, its plasma frequencies missed the measured ones by 13% in the median and were mostly too high, most of all in the magnets Fe and FeSn, at 1.7 and 2.6 times the measured."}, "notes": ["BoltzTraP2 interpolated the bands from 234 irreducible k-points. The sums over the Fermi surface are at 300 K, without spin–orbit coupling. The plasma frequency is Drude's, unscreened. All electrons are taken to have one mean free path λ, which isn't calculated. Correlations that make electrons heavier are left out.", "These are the figures of the magnetic order that is given, and can change much with that order.", "The remaining notes are on the crystal's structure and ground state.", "r²SCAN puts the magnetic metals Cr, Fe and Co too low in energy beside many of their compounds, so one that has been made can seem unstable, most of all where that element is among its competing phases.", "r²SCAN can give a metal moments that are too large, or that the real one lacks, and can choose the wrong order."], "values": {"plasma_frequency_eV": 2.85, "rms_fermi_velocity_1e5_m_per_s": 2.83, "resistivity_times_mean_free_path_1e-16_ohm_m2": 19.6, "lowest_plasma_frequency_eV": 2.26, "highest_plasma_frequency_eV": 3.1, "resistivity_times_mean_free_path_along_best_axis_1e-16_ohm_m2": 17.2, "resistivity_times_mean_free_path_along_worst_axis_1e-16_ohm_m2": 27.5, "spin_polarisation_of_current_percent": 10}, "structure": {"cell": {"a": 2.924, "c": 9.032}, "sites": [["Cr", "1a", 0, 0, 0], ["Cr", "2g", 0, 0, 0.3226], ["Cr", "2h", 0.5, 0.5, 0.1635], ["Os", "1d", 0.5, 0.5, 0.5]], "relaxed_in": "r²SCAN", "starting_structure": "a calculated one from the Alexandria database"}, "ground_state": {"method": "r²SCAN", "program": "dft", "energy_above_hull_meV_per_atom": 89, "magnetic_order": "ferrimagnetic"}, "notes_on_the_results": {"notes": ["The plasma frequency is 3.10 eV in the ab plane and 2.26 along c, with a root mean square of 2.85.", "The resistivity times λ is 17.2 × 10⁻¹⁶ Ω m² in the ab plane and 27.5 along c, with a harmonic mean of 19.6.", "The mean plasma frequency is 2.11 eV for the majority spin and 1.91 eV for the minority spin, which add in squares. In these sums the two spins have 0.41 and 0.09 states per eV and atom, with root-mean-square velocities of 2.30 and 4.60 × 10⁵ m/s. With one relaxation time, the current's spin polarisation is 10%, in favour of the majority spin."]}, "run_times": {"this_property": ["r²SCAN single point with band energies (6 atoms, 1,152 k-points, bands at 105 k-points, spin-polarised): 35 s on 4 vCPUs (Intel Xeon).", "r²SCAN single point with band energies, 2 runs (6 atoms, 1,152 k-points, spin-polarised): 13 s (bands at 320 k-points) and 17 s (bands at 234 k-points) on 16 vCPUs (Intel Xeon).", "BoltzTraP2, band interpolation and Boltzmann transport, 2 runs (6 atoms, 12 bands): 7 s (234 irreducible k-points) and 8 s (105 irreducible k-points) on 4 vCPUs (AMD EPYC).", "Together these used 11 vCPU-minutes."]}}